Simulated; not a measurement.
{"material": "HfB₂ on α-Ga₂O₃(0001)", "family": "contacts to zinc oxide and gallium oxide", "design": {"semiconductor": "alpha-Ga2O3", "face": "(0001)", "contact": "HfB2"}, "name": "HfB₂ on α-Ga₂O₃(0001)", "semiconductor": "alpha-Ga2O3", "semiconductor_face": "(0001)", "contact": "HfB2", "contact_structure": "AlB₂ type", "contact_space_group": "P6/mmm", "spin": "none, so any magnetic order is left out", "terminating_element": null, "segregated_element": null, "method": "Periodic cells of alternating semiconductor and contact, each with two interfaces and its own orientation of the contact, which takes the strain. The learned potential PET-MAD chose each cell's endings and arrangement. Our DFT code then relaxed all but the semiconductor's middle in r²SCAN (PAW, 480 eV). A barrier joins r²SCAN's Fermi level to the bulk's HSE06 band edges through the electrostatic potential in that middle, with spin–orbit coupling in the valence edge. It and the interface energy are means of the cell's two interfaces. The interface energy is against the bulk semiconductor and the strained contact, whose strain energy is the learned potential's, at the chemical potentials given, which are in the middle of any range that is left free, and against the pure element for any added atoms. That with no reservoir has each cell at the potentials that favour it least, of those that the two crystals allow. A relaxation has settled once its forces are under 0.12 eV/Å and the next step promises under 0.03 eV, or once they are under 0.35 eV/Å and two steps have gained under 0.03 eV.", "check_against_measurements": {"summary": "This method failed its comparison with measurements on such contacts. Against published electron barriers of 28 contacts on ZnO and β-Ga₂O₃, it was 0.57 eV off (root mean square), and 0.28 eV too low on average. The difference between two contacts was 0.75 eV off, which is worse than the 0.25 eV of predicting none, as it makes barriers vary with the metal far more than measured ones do. Compounds and interface energies are unchecked. That comparison came before the search was made to favour stoichiometric faces, and a rerun of most of its cases was still worse than predicting none. The calculated gaps of ZnO and β-Ga₂O₃ are only 2.50 and 4.19 eV, against a measured 3.35 (as quoted in Allen's thesis, University of Canterbury, 2008) and 4.88 (as quoted by Mock et al., Physical Review B 96, 245205, 2017), so hole barriers are probably too low. So these values are this method's, and aren't known to be a real contact's.", "properties": {}}, "notes": ["every interface is clean and at 0 K; the search lets the outer 3 to 4 Å of each crystal mix, which for a reactive metal can take up most or all of the contact, as that may be only 11 Å thick", "the search is short and can miss the lowest arrangement, and the barriers have no image lowering or band bending", "the k-mesh is shifted to leave out the zone's centre, so states at a band's very edge aren't sampled; a negative barrier means that the Fermi level lies in the band, and its size is rough", "VASP supplied the band edges' small steps from the k-mesh to the true extrema, and the spin–orbit shift", "in choosing the cells, any more or less O than a stoichiometric face has was priced at whichever end of the semiconductor's range of chemical potentials favours it least"], "caution": "Some of these results are doubtful; see the notes after them.", "electron_barrier_eV": -0.04, "hole_barrier_eV": 4.66, "hse06_band_gap_eV": 4.62, "interface_energy_J_per_m2": -1.52, "interface_energy_with_no_reservoir_J_per_m2": 1.8, "values_are": "means over the cells", "cells_without_a_result": 0, "barrier_standard_error_eV": 0.27, "barrier_standard_error_is": "from the 0.27 eV by which such a contact's cells usually scatter", "chemical_potentials_against_the_elements_eV": {"Ga": -2.59, "O": -1.72, "Hf": -1.6, "B": -0.8}, "cells": [{"contact_face": "(0001)", "contact_strains_percent": [4.0, 4.0], "area_angstrom2": 64.5, "formula": "B56Ga60Hf35O99", "electron_barrier_eV": -0.04, "hole_barrier_eV": 4.66, "interface_energy_J_per_m2": -1.52, "rough_electron_barriers_at_the_semiconductors_upper_and_lower_faces_from_the_field_in_its_middle_eV": [-0.2, 0.12], "k_mesh": [4, 4, 1], "largest_force_eV_per_angstrom": 0.094, "relaxation_settled": true, "thickest_mixed_layer_angstrom": 0.0, "contact_atoms": 91, "contact_atoms_over_3.6_angstrom_from_the_semiconductors": 54, "structure_from_the_learned_potential": {"lattice_angstrom": [[0.0, 8.633, 0.0], [-7.476, -4.317, 0.0], [-3.387, -2.525, 39.57]], "species": ["B", "B", "B", "B", "B", "B", "B", "B", "B", "B", "B", "B", "B", "B", "Hf", "Hf", "Hf", "Hf", "Hf", "Hf", "Hf", "O", "O", "O", "O", "O", "O", "O", "O", "O", "Ga", "Ga", "Ga", "Ga", "Ga", "Ga", "O", "O", "O", "O", "O", "O", "O", "O", "O", "Ga", "Ga", "Ga", "Ga", "Ga", "Ga", "O", "O", "O", "O", "O", "O", "O", "O", "O", "Ga", "Ga", "Ga", "Ga", "Ga", "Ga", "O", "O", "O", "O", "O", "O", "O", "O", "O", "Ga", "Ga", "Ga", "Ga", "Ga", "Ga", "O", "O", "O", "O", "O", "O", "O", "O", "O", "Ga", "Ga", "Ga", "Ga", "Ga", "Ga", "O", "O", "O", "O", "O", "O", "O", "O", "O", "Ga", "Ga", "Ga", "Ga", "Ga", "Ga", "O", "O", "O", "O", "O", "O", "O", "O", "O", "Ga", "Ga", "Ga", "Ga", "Ga", "Ga", "O", "O", "O", "O", "O", "O", "O", "O", "O", "Ga", "Ga", "Ga", "Ga", "Ga", "Ga", "O", "O", "O", "O", "O", "O", "O", "O", "O", "Ga", "Ga", "Ga", "Ga", "Ga", "Ga", "O", "O", "O", "O", "O", "O", "O", "O", "O", "Ga", "Ga", "Ga", "Ga", "Ga", "Ga", "O", "O", "O", "O", "O", "O", "O", "O", "O", "Hf", "Hf", "Hf", "Hf", "Hf", "Hf", "Hf", "B", "B", "B", "B", "B", "B", "B", "B", "B", "B", "B", "B", "B", "B", "Hf", "Hf", "Hf", "Hf", "Hf", "Hf", "Hf", "B", "B", "B", "B", "B", "B", "B", "B", "B", "B", "B", "B", "B", "B", "Hf", "Hf", "Hf", "Hf", "Hf", "Hf", "Hf", "B", "B", "B", "B", "B", "B", "B", "B", "B", "B", "B", "B", "B", "B", "Hf", "Hf", "Hf", "Hf", "Hf", "Hf", "Hf"], "cartesian_positions_angstrom": [[-2.037, 0.501, -14.7], [-7.028, 0.506, -14.712], [-4.878, 2.974, -14.642], [-4.163, -1.943, -14.719], [-3.1, 3.595, -14.652], [-5.236, 1.105, -14.636], [-6.314, 4.232, -14.615], [-5.959, -2.556, -14.633], [-2.735, 5.446, -14.654], [-1.663, 2.365, -14.679], [-3.823, -0.11, -14.625], [-0.957, 6.073, -14.644], [-0.603, 7.921, -14.611], [-7.386, -1.336, -14.61], [-4.496, 4.874, -13.069], [-3.396, 1.743, -13.044], [-6.628, 2.319, -13.039], [-2.421, 7.264, -12.979], [-1.306, 4.242, -12.991], [-0.357, 1.158, -12.934], [-5.63, -0.769, -12.95], [-1.957, 0.253, -11.73], [-7.0, 0.375, -11.799], [-4.194, -1.764, -11.774], [-6.645, -2.37, -11.366], [-1.685, 2.708, -11.623], [-1.726, 6.134, -11.268], [-4.282, 1.581, -11.23], [-6.657, 2.965, -11.144], [-4.36, 4.282, -11.173], [-2.596, 1.424, -10.303], [-0.047, 5.818, -10.285], [-5.046, -2.842, -10.286], [-5.053, 2.91, -9.976], [-0.056, 2.81, -9.879], [-2.465, 7.07, -9.727], [-5.782, -1.487, -9.098], [-0.84, 4.369, -9.22], [-3.286, 0.005, -9.146], [-1.008, 1.382, -9.112], [-6.001, 1.44, -9.009], [-0.782, 7.06, -8.911], [-5.781, 4.481, -8.968], [-3.293, 2.712, -8.995], [-3.51, 5.73, -8.991], [-5.007, 0.006, -8.181], [-2.496, 4.276, -8.172], [-7.486, -4.298, -8.127], [-7.439, 1.481, -7.467], [-2.512, 1.464, -7.498], [-4.991, 5.716, -7.487], [-1.708, 3.014, -6.803], [-4.233, -1.315, -6.8], [-4.252, 1.293, -6.793], [-1.734, 5.617, -6.804], [-6.516, -0.016, -6.79], [-1.541, 0.003, -6.797], [-6.746, -2.98, -6.772], [-6.706, 3.045, -6.727], [-3.991, 4.281, -6.76], [-0.002, 2.887, -5.887], [-2.501, -1.442, -5.906], [-4.978, 2.868, -5.878], [-4.983, -0.011, -5.304], [-7.472, -4.314, -5.275], [-2.495, 4.322, -5.302], [-3.242, -0.123, -4.532], [-0.769, 1.57, -4.524], [-3.46, 2.864, -4.531], [-5.729, 4.196, -4.513], [-3.258, 5.89, -4.532], [-5.962, -1.448, -4.526], [-0.756, 4.197, -4.528], [-5.748, 1.562, -4.528], [-0.982, 7.183, -4.534], [-2.492, 1.439, -3.657], [-4.984, -2.878, -3.657], [0.0, 5.755, -3.657], [0.0, 2.878, -3.064], [-2.492, -1.439, -3.064], [-4.984, 2.878, -3.064], [-6.72, 0.128, -2.24], [-1.736, 2.75, -2.24], [-6.498, -2.878, -2.24], [-1.736, 0.128, -2.24], [-4.228, -1.567, -2.24], [-1.513, 5.755, -2.24], [-4.228, 4.445, -2.24], [-6.72, 2.75, -2.24], [-4.005, 1.439, -2.24], [-4.984, 0.0, -1.417], [-7.476, -4.316, -1.417], [-2.492, 4.316, -1.417], [-2.492, 1.439, -0.823], [-4.984, 5.755, -0.823], [-7.476, 1.439, -0.823], [-0.757, 1.311, 0.0], [-5.741, -1.311, 0.0], [-0.979, 4.316, 0.0], [-3.249, 5.627, 0.0], [-0.757, 7.322, 0.0], [-3.471, 0.0, 0.0], [-5.741, 1.311, 0.0], [-3.249, 3.006, 0.0], [-5.963, 4.316, 0.0], [0.0, 2.878, 0.823], [-2.492, -1.439, 0.823], [-4.984, 2.878, 0.823], [-4.984, 0.0, 1.417], [-7.476, -4.316, 1.417], [-2.492, 4.316, 1.417], [-4.228, 1.567, 2.24], [-6.72, -0.128, 2.24], [-4.005, -1.439, 2.24], [-6.72, -2.75, 2.24], [-1.736, -0.128, 2.24], [-6.498, 2.878, 2.24], [-1.736, 5.884, 2.24], [-4.228, 4.188, 2.24], [-1.513, 2.878, 2.24], [-2.492, 1.439, 3.064], [-4.984, -2.878, 3.064], [0.0, 5.755, 3.064], [0.0, 2.878, 3.657], [-2.492, -1.439, 3.657], [-4.984, 2.878, 3.657], [-5.758, -1.568, 4.525], [-3.231, 0.117, 4.53], [-5.961, 1.456, 4.531], [-0.761, 7.072, 4.541], [-5.74, 4.435, 4.539], [-0.969, 1.444, 4.535], [-3.256, 2.745, 4.518], [-0.747, 4.445, 4.524], [-3.468, 5.762, 4.524], [-4.983, 0.004, 5.277], [-7.477, -4.315, 5.33], [-2.489, 4.312, 5.276], [-2.47, 1.436, 5.892], [-5.004, -2.887, 5.885], [0.004, 5.777, 5.894], [-4.274, -1.319, 6.74], [-1.717, 5.653, 6.786], [-1.74, 3.012, 6.755], [-4.013, 4.338, 6.771], [-4.202, 1.294, 6.746], [-1.481, -0.0, 6.812], [-6.71, 3.007, 6.841], [-6.719, -3.017, 6.808], [-6.51, 0.037, 6.789], [-2.545, -1.428, 7.459], [-7.479, -1.43, 7.499], [-4.939, 2.856, 7.496], [-2.515, 4.355, 8.125], [-4.978, -0.012, 8.123], [-7.447, 4.33, 8.23], [-3.216, -0.138, 8.905], [-3.233, 5.902, 9.014], [-6.003, -1.39, 9.017], [-3.426, 2.921, 8.992], [-0.808, 4.2, 9.013], [-0.816, 7.157, 9.222], [-0.823, 1.566, 9.1], [-5.636, 1.613, 9.019], [-5.757, 4.331, 9.178], [-2.582, 1.367, 9.85], [-7.326, 1.339, 9.706], [-4.96, -2.722, 10.008], [-2.453, 7.193, 10.275], [-7.535, -1.413, 10.29], [-4.892, 3.05, 10.32], [-4.189, -1.366, 11.116], [-1.83, 0.099, 11.259], [-6.916, 0.335, 11.251], [-3.875, 1.73, 11.227], [-1.962, 6.015, 11.777], [-4.232, 4.522, 11.427], [-6.52, -2.54, 11.495], [-6.253, 2.901, 11.794], [-1.38, 2.907, 11.744], [-2.602, 4.227, 12.903], [-5.788, 4.738, 12.967], [-1.526, 1.112, 12.985], [-4.768, 1.677, 13.04], [-0.394, 6.595, 13.012], [-6.876, -0.817, 13.008], [-3.595, -1.402, 13.025], [-4.353, 3.53, 14.615], [-0.812, 4.76, 14.614], [-2.938, 2.312, 14.61], [-0.09, 8.467, 14.615], [-2.226, 5.985, 14.699], [-4.008, 5.39, 14.624], [-7.216, -2.636, 14.638], [-1.846, -0.796, 14.638], [-3.274, 0.45, 14.627], [-6.51, 1.059, 14.651], [-5.423, -2.014, 14.624], [-5.074, -0.17, 14.634], [-1.164, 2.937, 14.682], [-6.128, 2.926, 14.716], [-3.65, -1.398, 16.36], [-4.707, 1.683, 16.359], [-6.851, -0.783, 16.358], [-1.511, 1.067, 16.356], [-5.782, 4.773, 16.36], [-0.444, 6.617, 16.371], [-2.585, 4.15, 16.36], [-2.222, 6.001, 18.072], [-3.289, 0.451, 18.068], [-5.425, -2.014, 18.067], [-0.084, 8.468, 18.068], [-4.358, 3.535, 18.068], [-6.491, 1.067, 18.068], [-1.154, 2.917, 18.069], [-4.001, 5.386, 18.068], [-5.068, -0.165, 18.069], [-7.205, -2.632, 18.067], [-1.865, -0.781, 18.069], [-6.136, 2.919, 18.071], [-0.798, 4.767, 18.068], [-2.931, 2.3, 18.067], [-3.645, -1.397, 19.78], [-4.713, 1.686, 19.78], [-6.849, -0.781, 19.78], [-1.509, 1.07, 19.78], [-5.781, 4.77, 19.78], [-0.441, 6.619, 19.781], [-2.577, 4.153, 19.78], [-2.22, 6.003, 21.493], [-3.288, 0.453, 21.494], [-5.421, -2.013, 21.492], [-0.082, 8.469, 21.49], [-4.354, 3.537, 21.492], [-6.492, 1.069, 21.492], [-1.152, 2.92, 21.494], [-3.996, 5.389, 21.494], [-5.067, -0.164, 21.493], [-7.203, -2.631, 21.493], [-1.863, -0.781, 21.493], [-6.135, 2.919, 21.491], [-0.795, 4.77, 21.492], [-2.93, 2.305, 21.49], [-3.638, -1.396, 23.208], [-4.71, 1.689, 23.193], [-6.85, -0.782, 23.198], [-1.51, 1.07, 23.196], [-5.773, 4.771, 23.192], [-0.444, 6.618, 23.198], [-2.573, 4.162, 23.202]]}, "structure_relaxed_in_r2scan": {"lattice_angstrom": [[0.0, 8.633, 0.0], [-7.476, -4.317, 0.0], [-3.4, -2.457, 39.492]], "species": ["B", "B", "B", "B", "B", "B", "B", "B", "B", "B", "B", "B", "B", "B", "Hf", "Hf", "Hf", "Hf", "Hf", "Hf", "Hf", "O", "O", "O", "O", "O", "O", "O", "O", "O", "Ga", "Ga", "Ga", "Ga", "Ga", "Ga", "O", "O", "O", "O", "O", "O", "O", "O", "O", "Ga", "Ga", "Ga", "Ga", "Ga", "Ga", "O", "O", "O", "O", "O", "O", "O", "O", "O", "Ga", "Ga", "Ga", "Ga", "Ga", "Ga", "O", "O", "O", "O", "O", "O", "O", "O", "O", "Ga", "Ga", "Ga", "Ga", "Ga", "Ga", "O", "O", "O", "O", "O", "O", "O", "O", "O", "Ga", "Ga", "Ga", "Ga", "Ga", "Ga", "O", "O", "O", "O", "O", "O", "O", "O", "O", "Ga", "Ga", "Ga", "Ga", "Ga", "Ga", "O", "O", "O", "O", "O", "O", "O", "O", "O", "Ga", "Ga", "Ga", "Ga", "Ga", "Ga", "O", "O", "O", "O", "O", "O", "O", "O", "O", "Ga", "Ga", "Ga", "Ga", "Ga", "Ga", "O", "O", "O", "O", "O", "O", "O", "O", "O", "Ga", "Ga", "Ga", "Ga", "Ga", "Ga", "O", "O", "O", "O", "O", "O", "O", "O", "O", "Ga", "Ga", "Ga", "Ga", "Ga", "Ga", "O", "O", "O", "O", "O", "O", "O", "O", "O", "Hf", "Hf", "Hf", "Hf", "Hf", "Hf", "Hf", "B", "B", "B", "B", "B", "B", "B", "B", "B", "B", "B", "B", "B", "B", "Hf", "Hf", "Hf", "Hf", "Hf", "Hf", "Hf", "B", "B", "B", "B", "B", "B", "B", "B", "B", "B", "B", "B", "B", "B", "Hf", "Hf", "Hf", "Hf", "Hf", "Hf", "Hf", "B", "B", "B", "B", "B", "B", "B", "B", "B", "B", "B", "B", "B", "B", "Hf", "Hf", "Hf", "Hf", "Hf", "Hf", "Hf"], "cartesian_positions_angstrom": [[-2.026, 0.416, -14.662], [-7.02, 0.423, -14.648], [-4.886, 2.898, -14.612], [-4.156, -2.028, -14.623], [-3.089, 3.501, -14.597], [-5.242, 1.021, -14.6], [-6.313, 4.153, -14.584], [-5.947, -2.625, -14.593], [-2.719, 5.366, -14.606], [-1.661, 2.289, -14.604], [-3.821, -0.198, -14.607], [-0.961, 5.988, -14.604], [-0.601, 7.858, -14.572], [-7.37, -1.412, -14.569], [-4.5, 4.745, -13.036], [-3.433, 1.621, -13.029], [-6.629, 2.24, -13.004], [-2.419, 7.222, -12.955], [-1.274, 4.176, -12.916], [-0.332, 1.088, -12.898], [-5.601, -0.849, -12.892], [-1.957, 0.258, -11.674], [-6.956, 0.336, -11.692], [-4.067, -1.537, -11.453], [-6.541, -2.408, -11.371], [-1.5, 2.765, -11.355], [-1.681, 6.077, -11.282], [-4.221, 1.654, -11.165], [-6.621, 2.987, -11.119], [-4.297, 4.334, -11.107], [-2.554, 1.475, -10.28], [-0.049, 5.861, -10.272], [-5.021, -2.796, -10.264], [-5.035, 2.948, -9.976], [-0.075, 2.866, -9.95], [-2.552, 7.138, -9.878], [-5.811, -1.482, -9.032], [-0.782, 4.432, -9.072], [-3.258, 0.076, -9.043], [-0.99, 1.436, -9.034], [-5.998, 1.485, -8.96], [-0.848, 7.098, -8.932], [-5.772, 4.496, -8.926], [-3.281, 2.756, -8.936], [-3.497, 5.796, -8.932], [-5.009, 0.031, -8.199], [-2.502, 4.323, -8.184], [-7.505, -4.3, -8.164], [-7.47, 1.462, -7.519], [-2.508, 1.47, -7.523], [-5.006, 5.742, -7.502], [-1.729, 3.023, -6.74], [-4.248, -1.301, -6.742], [-4.242, 1.304, -6.744], [-1.739, 5.624, -6.744], [-6.512, 0.011, -6.733], [-1.534, 0.025, -6.735], [-6.744, -2.986, -6.72], [-6.735, 3.028, -6.712], [-4.006, 4.318, -6.711], [-0.006, 2.894, -5.898], [-2.502, -1.432, -5.917], [-4.992, 2.878, -5.904], [-4.988, -0.002, -5.323], [-7.482, -4.308, -5.305], [-2.499, 4.32, -5.317], [-3.253, -0.126, -4.491], [-0.762, 1.572, -4.479], [-3.472, 2.874, -4.489], [-5.744, 4.192, -4.48], [-3.251, 5.889, -4.49], [-5.966, -1.435, -4.482], [-0.764, 4.193, -4.484], [-5.742, 1.568, -4.489], [-0.984, 7.196, -4.489], [-2.492, 1.439, -3.657], [-4.984, -2.878, -3.657], [0.0, 5.755, -3.657], [0.0, 2.878, -3.064], [-2.492, -1.439, -3.064], [-4.984, 2.878, -3.064], [-6.72, 0.128, -2.24], [-1.736, 2.75, -2.24], [-6.498, -2.878, -2.24], [-1.736, 0.128, -2.24], [-4.228, -1.567, -2.24], [-1.513, 5.755, -2.24], [-4.228, 4.445, -2.24], [-6.72, 2.75, -2.24], [-4.005, 1.439, -2.24], [-4.984, 0.0, -1.417], [-7.476, -4.316, -1.417], [-2.492, 4.316, -1.417], [-2.492, 1.439, -0.823], [-4.984, 5.755, -0.823], [-7.476, 1.439, -0.823], [-0.757, 1.311, 0.0], [-5.741, -1.311, 0.0], [-0.979, 4.316, 0.0], [-3.249, 5.627, 0.0], [-0.757, 7.322, 0.0], [-3.471, 0.0, 0.0], [-5.741, 1.311, 0.0], [-3.249, 3.006, 0.0], [-5.963, 4.316, 0.0], [0.0, 2.878, 0.823], [-2.492, -1.439, 0.823], [-4.984, 2.878, 0.823], [-4.984, 0.0, 1.417], [-7.476, -4.316, 1.417], [-2.492, 4.316, 1.417], [-4.228, 1.567, 2.24], [-6.72, -0.128, 2.24], [-4.005, -1.439, 2.24], [-6.72, -2.75, 2.24], [-1.736, -0.128, 2.24], [-6.498, 2.878, 2.24], [-1.736, 5.884, 2.24], [-4.228, 4.188, 2.24], [-1.513, 2.878, 2.24], [-2.492, 1.439, 3.064], [-4.984, -2.878, 3.064], [0.0, 5.755, 3.064], [0.0, 2.878, 3.657], [-2.492, -1.439, 3.657], [-4.984, 2.878, 3.657], [-5.747, -1.565, 4.488], [-3.24, 0.125, 4.493], [-5.964, 1.448, 4.49], [-0.753, 7.073, 4.501], [-5.744, 4.444, 4.5], [-0.975, 1.437, 4.499], [-3.248, 2.751, 4.48], [-0.752, 4.452, 4.485], [-3.47, 5.756, 4.486], [-4.985, 0.008, 5.302], [-7.476, -4.314, 5.345], [-2.487, 4.314, 5.296], [-2.476, 1.438, 5.909], [-5.0, -2.88, 5.898], [0.007, 5.78, 5.904], [-4.256, -1.306, 6.706], [-1.728, 5.654, 6.736], [-1.728, 3.02, 6.711], [-4.007, 4.332, 6.726], [-4.218, 1.313, 6.709], [-1.486, -0.007, 6.77], [-6.706, 3.021, 6.782], [-6.726, -3.006, 6.759], [-6.501, 0.027, 6.736], [-2.537, -1.429, 7.497], [-7.476, -1.425, 7.522], [-4.949, 2.876, 7.53], [-2.515, 4.362, 8.143], [-4.969, -0.005, 8.154], [-7.449, 4.341, 8.243], [-3.202, -0.106, 8.873], [-3.232, 5.923, 8.967], [-5.996, -1.401, 8.969], [-3.426, 2.915, 8.95], [-0.791, 4.214, 8.957], [-0.844, 7.155, 9.143], [-0.809, 1.594, 9.035], [-5.672, 1.613, 8.963], [-5.732, 4.306, 9.088], [-2.554, 1.38, 9.885], [-7.344, 1.361, 9.73], [-4.97, -2.724, 10.053], [-2.452, 7.209, 10.292], [-7.531, -1.397, 10.297], [-4.897, 3.052, 10.324], [-4.175, -1.341, 11.084], [-1.784, 0.117, 11.203], [-6.921, 0.311, 11.206], [-3.901, 1.707, 11.18], [-1.939, 6.016, 11.722], [-4.246, 4.532, 11.358], [-6.494, -2.548, 11.425], [-6.27, 2.887, 11.732], [-1.4, 2.875, 11.674], [-2.595, 4.216, 12.9], [-5.785, 4.724, 12.961], [-1.529, 1.101, 12.983], [-4.776, 1.673, 13.026], [-0.398, 6.585, 13.01], [-6.89, -0.827, 13.005], [-3.592, -1.425, 13.024], [-4.352, 3.528, 14.611], [-0.821, 4.756, 14.616], [-2.933, 2.309, 14.6], [-0.088, 8.451, 14.614], [-2.23, 5.969, 14.678], [-4.014, 5.372, 14.617], [-7.214, -2.644, 14.633], [-1.85, -0.809, 14.628], [-3.277, 0.432, 14.621], [-6.513, 1.056, 14.644], [-5.434, -2.025, 14.617], [-5.073, -0.174, 14.618], [-1.166, 2.921, 14.667], [-6.133, 2.92, 14.691], [-3.653, -1.409, 16.345], [-4.712, 1.67, 16.344], [-6.85, -0.794, 16.341], [-1.515, 1.06, 16.338], [-5.783, 4.76, 16.347], [-0.443, 6.607, 16.356], [-2.583, 4.14, 16.349], [-2.225, 5.988, 18.062], [-3.291, 0.438, 18.057], [-5.43, -2.025, 18.054], [-0.086, 8.456, 18.053], [-4.363, 3.522, 18.052], [-6.495, 1.056, 18.056], [-1.156, 2.905, 18.058], [-4.004, 5.379, 18.054], [-5.074, -0.172, 18.055], [-7.209, -2.637, 18.057], [-1.868, -0.79, 18.051], [-6.139, 2.912, 18.062], [-0.801, 4.759, 18.052], [-2.933, 2.293, 18.051], [-3.647, -1.408, 19.76], [-4.716, 1.676, 19.761], [-6.85, -0.792, 19.761], [-1.513, 1.059, 19.759], [-5.783, 4.759, 19.762], [-0.445, 6.608, 19.761], [-2.579, 4.143, 19.763], [-2.222, 5.991, 21.471], [-3.293, 0.442, 21.472], [-5.426, -2.027, 21.46], [-0.088, 8.455, 21.463], [-4.36, 3.521, 21.465], [-6.495, 1.055, 21.466], [-1.16, 2.905, 21.467], [-4.003, 5.382, 21.47], [-5.073, -0.172, 21.467], [-7.206, -2.639, 21.469], [-1.866, -0.787, 21.465], [-6.139, 2.912, 21.468], [-0.8, 4.763, 21.463], [-2.937, 2.297, 21.463], [-3.646, -1.406, 23.183], [-4.713, 1.675, 23.174], [-6.852, -0.79, 23.169], [-1.513, 1.055, 23.171], [-5.782, 4.757, 23.166], [-0.442, 6.608, 23.174], [-2.582, 4.146, 23.175]]}}], "notes_on_the_results": {"notes": ["in cell 1 the two interfaces together hold much more O than the semiconductor's formula gives, as the search could add and remove atoms; a real contact with less O to draw on could have another barrier", "at electron barriers under 0.27 eV the Fermi level is inside r²SCAN's own conduction band, whose electrons may hold the barrier up", "a negative interface energy may mean that the two crystals gain by reacting, or may come from where a free chemical potential was put in its range. The barrier is that of the arrangements found, and another search could give a different one", "the search could add or remove atoms at the chemical potentials given, as if from a reservoir, and the interface energy includes what that gained; had the two crystals been their only source, with pure elements left over, the same cells would give 1.80 J/m², or less if those elements reacted in turn"]}, "run_times": ["structure search with the learned potential PET-MAD, 3 runs (231 to 250 atoms): 885 to 1,039 s each on 16 vCPUs (AMD EPYC, Intel Xeon).", "r²SCAN relaxation in our DFT code (250 atoms): 388 s on 16 vCPUs (Intel Xeon).", "r²SCAN single point in our DFT code (250 atoms): 4,873 s on 16 vCPUs (Intel Xeon)."]}